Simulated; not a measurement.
{"formula": "K2SrNpTe4", "space_group": "P2/m", "property": "magnetic ordering temperature, exchange couplings and magnons", "method": {"name": "r²SCAN+rVV10 fit to collinear orders' energies, with a classical Monte Carlo", "program": "The DFT code and UppASD 6.0.2", "known_error": "Our tests had too few crystals with such spins to give its error."}, "notes": ["The couplings are from the energies of collinear orders, with the relaxed crystal held. 16 runs were made, in cells of up to 32 atoms. The k-meshes have 24 to 48 points.", "The Curie–Weiss temperature is much rougher than an ordering temperature, and can have the wrong sign where couplings compete.", "With the same couplings, quantum spins S would have mean-field and Curie–Weiss temperatures (S + 1)/S times as large as these classical ones.", "The remaining notes are on the crystal's structure and ground state.", "A partly filled 5f shell has several states in r²SCAN, and a calculation can end in one that is up to 0.1 eV per atom above the lowest, with another gap and another ranking of the magnetic orders.", "The ground state's moments on neptunium are the spins alone, without the orbital moments that spin–orbit coupling brings. The real moments on neptunium, and their order, may be quite different, or they may vanish.", "r²SCAN+rVV10 can choose the wrong magnetic order, or give one to a crystal that really has none."], "caution": "Some of these results are doubtful; see the notes after them.", "structure": {"cell": {"a": 8.133, "b": 4.605, "c": 8.406, "beta": 107.77}, "sites": [["K", "1a", 0, 0, 0], ["K", "1e", 0.5, 0.5, 0], ["Sr", "1f", 0, 0.5, 0.5], ["Np", "1g", 0.5, 0, 0.5], ["Te", "2m", 0.2617, 0, 0.7174], ["Te", "2n", 0.2785, 0.5, 0.288]], "relaxed_in": "r²SCAN+rVV10", "starting_structure": "a calculated one from the Alexandria database"}, "values": {"neel_temperature_K": null}, "ground_state": {"method": "r²SCAN+rVV10", "program": "dft", "energy_above_hull_meV_per_atom": 43, "magnetic_order": "antiferromagnetic"}, "notes_on_the_results": {"notes": ["The fit is too poor for any of the figures below to be given as a value. Such a misfit comes from couplings of more than two spins, from orbitals that are filled differently in different orders, or from longer couplings than could be fitted.", "They are fitted to E = −Σ J e·e over pairs of unit vectors, so a positive J favours parallel spins. There are 5 couplings, out to 9.3 Å, which take in those of longer bonds. Of the couplings, 3 are too small to tell from none, and taken as none. The fit misses the energies by 0.65 meV per spin, where those energies span 5.6 meV per spin. The spins are Np 3.0 μB, by the orders' net moments. Spin–orbit coupling is left out, and the functional describes the f moments of Np badly, so what follows may be far from the truth.", "The chief couplings in meV, each with the first atom's number of such neighbours: Np–Np +2.18 (2 at 4.60 Å), −0.82 (2 at 9.21 Å).", "All of one atom's couplings add up to: Np +2.73 meV.", "Cooled in UppASD, the model ends in a spiral or canted state, 0.18 meV per spin below this order. That gain is 11.6% of the cooled state's energy. In that state the Np–Np pairs at 4.60 Å that are parallel in this order have a mean cosine of +0.68, and the Np–Np pairs at 9.21 Å that are parallel in this order have a mean cosine of −0.07. The gain is under twice what the fit misses its own energies by, so it doesn't show which state is really lower.", "In a classical Monte Carlo (UppASD) it is disordered even at a twenty-fifth of the 12 K of mean field, so no ordering temperature or magnons are given. Its couplings of over a twentieth of the strongest join the spins only into chains. The Curie–Weiss temperature is +11 K for these classical spins.", "The remaining notes are on the crystal's structure and ground state.", "In r²SCAN+rVV10, a gap as narrow as this crystal's is often half the real one, or less."]}, "run_times": {"this_property": ["r²SCAN+rVV10 single point, 16 runs (spin-polarised): from 48 s (16 atoms, 36 k-points) to 5.0 min (32 atoms, 24 k-points) on 16 vCPUs, summing to 38 min.", "UppASD, classical Heisenberg Monte Carlo temperature scan with the model's ground state (2 spins and 4 couplings per cell, supercells of some thousands of spins): 26 s on 16 vCPUs (AMD EPYC).", "Together these used 10 vCPU-hours."]}}